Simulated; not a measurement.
{"material": "amorphous Sc₀.₈Ti₀.₂O₁.₆ on Si", "family": "amorphous insulators on silicon, germanium and other cubic channels", "design": {"channel": "Si", "host": "Sc", "guest": "Ti", "share": 0.2, "nitrogen": 0}, "what": "one periodic stack of amorphous Sc₀.₈Ti₀.₂O₁.₆ and Si(001), with two interfaces", "formula": "Sc36Ti9O88Si88", "method": "A stack is periodic, with two abrupt interfaces on Si(001), and has no native oxide, interlayer, hydrogen or fixed charge. The insulator has just enough extra anions to take the electrons of the faces' cut bonds. The insulator was melted and quenched between the faces by the learned potential PET-MAD, with every mass set to 25 u, under restraints that keep the channel whole, its back bonds free of anions, the anions apart and the film unpolarised. Then r²SCAN relaxed it for up to about eight steps at one k-point, with the channel's inner planes held, and lined up the two sides by the potentials at their atoms. The insulator's edges are medians over 6 cells of the glass alone, which PET-MAD quenched and r²SCAN relaxed. They are from PBE0 with 1/ε∞ of exact exchange, in one snapshot of PET-MAD's zero-point and 300 K vibrations. The channel's edges are HSE06's at r²SCAN's lattice, with the valence edge raised as spin–orbit coupling raises r²SCAN's. The code is our DFT code, but for the channel's lattice and spin–orbit shift and the glass's ε∞, which are VASP's.", "check_against_measurements": {"summary": "This method failed its check, against internal photoemission from one group on 12 channels and photoemission from seven groups on silicon. Between channels, a change in the insulator's conduction edge over the channel's valence edge was 0.68 eV off (root mean square), where 0.5 was allowed and predicting no change gives 0.70. A change of insulator was 0.69 eV off for electrons, against 0.64, and 0.87 for holes, against 0.92. Without silica, both were about twice as far off as predicting no change. Against internal photoemission, the conduction edges of insulators other than silica lay 0.5 eV too low on silicon, on average, and 0.5 eV too high on germanium. Barriers for holes were 0.7 eV too high on average, and Al₂O₃'s and HfO₂'s on silicon 0.9 to 2.3 eV too high. Nine of the alloy channels weren't compared, SiGe among them. The channel's gap, which the barrier for electrons subtracts, is unchecked, as are the density, the permittivity and the bonds.", "properties": {}}, "caveats": ["The potential feels no long-range field, and it sets where the ions near the interface end up, and so the interface's dipole. Melting eight pairs again in r²SCAN moved their mean barriers by up to 0.7 eV, and the standard errors leave that out.", "A stack has a gap if r²SCAN gives it over 0.3 eV at its one k-point. The others are averaged in, and the mean is unsound if they are the majority.", "By our own rule, a cell is partly crystallised if its cations' strongest Bragg peak is over half a perfect crystal's. Glassy ones have 0.15 to 0.4 of it, and some lie between.", "The hybrid's gaps of these glasses can miss those of real films by about 2 eV either way. Silica's is 9.9 eV against a measured 8.9 (Afanas'ev and Stesmans, 2000)."], "against_photoemission": "This very pair wasn't compared. In the check's Sc₂O₃ on Si, the insulator's conduction edge over the channel's valence edge is 0.33 eV below one group's measured value, and the barrier for holes is 0.51 eV above what follows from that group's gap of the insulator. This design may miss by another amount.", "this_stack": {"electron_barrier_ev": 0.77, "hole_barrier_ev": 3.65, "r2scan_gap_at_one_k_point_ev": 0.567}, "mean_of_all_stacks": {"electron_barrier_ev": 0.99, "hole_barrier_ev": 3.43, "percent_with_a_gap": 100.0}, "partly_crystallised": false, "strongest_bragg_peak_of_the_cations": 0.255, "mean_atom_of_the_channel_faces": {"bonds_to_insulator_anions": 2.0, "bonds_to_insulator_cations": 0.0, "bonds_along_the_face": 0.0, "share_with_under_four_bonds": 0.0}, "largest_force_left_ev_angstrom": 0.069, "quench_ps": 13.8, "structure_from_learned_potential": {"lattice_angstrom": [[10.88, 0.0, 0.0], [0.0, 10.88, 0.0], [0.0, 0.0, 30.259]], "sites_fractional": [["Si", 0.0126, 0.0178, 0.4483], ["Si", 0.227, 0.2164, 0.453], ["Si", 0.0147, 0.5277, 0.4476], ["Si", 0.2361, 0.7202, 0.4463], ["Si", 0.5189, 0.0298, 0.4548], ["Si", 0.7383, 0.2288, 0.4556], ["Si", 0.5083, 0.5203, 0.4541], ["Si", 0.7221, 0.7242, 0.4587], ["Si", 0.1248, 0.3722, 0.4087], ["Si", 0.3759, 0.1249, 0.4057], ["Si", 0.1258, 0.8728, 0.4063], ["Si", 0.3774, 0.6179, 0.4019], ["Si", 0.6255, 0.3754, 0.4109], ["Si", 0.8732, 0.1279, 0.4047], ["Si", 0.6221, 0.8744, 0.4115], ["Si", 0.8672, 0.6319, 0.4062], ["Si", 0.9997, 0.2523, 0.3606], ["Si", 0.2513, 0.9981, 0.3606], ["Si", 0.9973, 0.7519, 0.3605], ["Si", 0.2484, 0.4933, 0.3599], ["Si", 0.501, 0.2544, 0.3617], ["Si", 0.7478, 0.9959, 0.362], ["Si", 0.501, 0.7537, 0.3611], ["Si", 0.748, 0.4977, 0.3619], ["Si", 0.125, 0.125, 0.3146], ["Si", 0.375, 0.375, 0.3146], ["Si", 0.125, 0.625, 0.3146], ["Si", 0.375, 0.875, 0.3146], ["Si", 0.625, 0.125, 0.3146], ["Si", 0.875, 0.375, 0.3146], ["Si", 0.625, 0.625, 0.3146], ["Si", 0.875, 0.875, 0.3146], ["Si", 0.0, 0.0, 0.2697], ["Si", 0.25, 0.25, 0.2697], ["Si", 0.0, 0.5, 0.2697], ["Si", 0.25, 0.75, 0.2697], ["Si", 0.5, 0.0, 0.2697], ["Si", 0.75, 0.25, 0.2697], ["Si", 0.5, 0.5, 0.2697], ["Si", 0.75, 0.75, 0.2697], ["Si", 0.125, 0.375, 0.2247], ["Si", 0.375, 0.125, 0.2247], ["Si", 0.125, 0.875, 0.2247], ["Si", 0.375, 0.625, 0.2247], ["Si", 0.625, 0.375, 0.2247], ["Si", 0.875, 0.125, 0.2247], ["Si", 0.625, 0.875, 0.2247], ["Si", 0.875, 0.625, 0.2247], ["Si", 0.0, 0.25, 0.1798], ["Si", 0.25, 0.0, 0.1798], ["Si", 0.0, 0.75, 0.1798], ["Si", 0.25, 0.5, 0.1798], ["Si", 0.5, 0.25, 0.1798], ["Si", 0.75, 0.0, 0.1798], ["Si", 0.5, 0.75, 0.1798], ["Si", 0.75, 0.5, 0.1798], ["Si", 0.125, 0.125, 0.1348], ["Si", 0.375, 0.375, 0.1348], ["Si", 0.125, 0.625, 0.1348], ["Si", 0.375, 0.875, 0.1348], ["Si", 0.625, 0.125, 0.1348], ["Si", 0.875, 0.375, 0.1348], ["Si", 0.625, 0.625, 0.1348], ["Si", 0.875, 0.875, 0.1348], ["Si", 0.0016, 0.0006, 0.087], ["Si", 0.2519, 0.247, 0.0872], ["Si", 0.0029, 0.4974, 0.0905], ["Si", 0.2482, 0.7539, 0.089], ["Si", 0.5012, 0.9985, 0.0891], ["Si", 0.7503, 0.2495, 0.0881], ["Si", 0.502, 0.4961, 0.0895], ["Si", 0.7519, 0.7498, 0.0894], ["Si", 0.1255, 0.3749, 0.0435], ["Si", 0.3797, 0.1211, 0.0411], ["Si", 0.1279, 0.8792, 0.0396], ["Si", 0.3735, 0.6203, 0.0474], ["Si", 0.6263, 0.3775, 0.0418], ["Si", 0.878, 0.1264, 0.0414], ["Si", 0.6302, 0.8752, 0.0438], ["Si", 0.8792, 0.6239, 0.0463], ["Si", 0.9815, 0.2761, 0.9965], ["Si", 0.2837, 0.9727, 0.993], ["Si", 0.0187, 0.7268, 0.9998], ["Si", 0.2294, 0.5234, 0.0003], ["Si", 0.5231, 0.2302, 0.9967], ["Si", 0.7323, 0.02, 0.9969], ["Si", 0.4905, 0.7525, 0.0042], ["Si", 0.7747, 0.4879, 0.9991], ["O", 0.0579, 0.6685, 0.7911], ["O", 0.0149, 0.7318, 0.706], ["O", 0.8474, 0.0283, 0.8684], ["O", 0.2866, 0.0365, 0.6784], ["O", 0.2934, 0.7433, 0.7932], ["O", 0.8019, 0.6771, 0.7855], ["Ti", 0.3004, 0.7541, 0.5488], ["O", 0.8732, 0.3785, 0.9878], ["O", 0.0333, 0.2323, 0.9497], ["O", 0.125, 0.6261, 0.9878], ["Sc", 0.9538, 0.578, 0.7425], ["O", 0.5512, 0.8816, 0.6351], ["O", 0.0655, 0.4381, 0.7289], ["O", 0.6311, 0.1263, 0.466], ["Sc", 0.9785, 0.1615, 0.8929], ["Ti", 0.1259, 0.0817, 0.7054], ["Sc", 0.3906, 0.7997, 0.6487], ["O", 0.1705, 0.2428, 0.665], ["Sc", 0.609, 0.0341, 0.6075], ["O", 0.3245, 0.366, 0.5943], ["O", 0.5224, 0.9686, 0.916], ["O", 0.6328, 0.1297, 0.9862], ["Sc", 0.1468, 0.6593, 0.6601], ["O", 0.6842, 0.6258, 0.6229], ["O", 0.4669, 0.264, 0.9479], ["Sc", 0.9102, 0.3561, 0.5439], ["O", 0.3361, 0.4828, 0.7504], ["Sc", 0.3741, 0.4093, 0.9054], ["O", 0.3345, 0.0137, 0.8451], ["O", 0.953, 0.4939, 0.4947], ["O", 0.8599, 0.5185, 0.572], ["O", 0.5066, 0.8073, 0.758], ["Sc", 0.1167, 0.3764, 0.6169], ["O", 0.7268, 0.7668, 0.7043], ["O", 0.8778, 0.156, 0.7866], ["O", 0.8816, 0.7623, 0.6324], ["O", 0.6143, 0.6212, 0.4695], ["O", 0.409, 0.2762, 0.6741], ["O", 0.5255, 0.7695, 0.8637], ["O", 0.0629, 0.3155, 0.8317], ["O", 0.0365, 0.5584, 0.6213], ["Sc", 0.7149, 0.5103, 0.7963], ["Sc", 0.2006, 0.6383, 0.842], ["O", 0.4084, 0.2443, 0.7928], ["O", 0.9559, 0.7719, 0.954], ["Sc", 0.2296, 0.3652, 0.7164], ["O", 0.7117, 0.9228, 0.5691], ["O", 0.9403, 0.0092, 0.5798], ["Sc", 0.1468, 0.7951, 0.7525], ["Sc", 0.9067, 0.6912, 0.8426], ["O", 0.3245, 0.5014, 0.8463], ["O", 0.856, 0.3084, 0.8836], ["O", 0.032, 0.9954, 0.9241], ["O", 0.0079, 0.8447, 0.8562], ["Sc", 0.4187, 0.8202, 0.9168], ["Ti", 0.9057, 0.8912, 0.9145], ["O", 0.3798, 0.852, 0.9885], ["O", 0.1698, 0.2131, 0.7543], ["O", 0.4509, 0.0043, 0.5011], ["O", 0.4423, 0.7355, 0.5806], ["Ti", 0.8666, 0.8412, 0.6846], ["Sc", 0.4385, 0.4273, 0.7999], ["Sc", 0.4023, 0.6594, 0.7407], ["Sc", 0.2418, 0.1829, 0.8219], ["Sc", 0.9499, 0.9981, 0.8103], ["Sc", 0.4115, 0.4554, 0.6436], ["O", 0.2393, 0.9153, 0.547], ["O", 0.3201, 0.7561, 0.4888], ["Sc", 0.3256, 0.0792, 0.5404], ["O", 0.121, 0.1127, 0.4664], ["O", 0.0527, 0.9899, 0.6597], ["O", 0.4626, 0.637, 0.673], ["O", 0.0998, 0.4016, 0.5511], ["O", 0.6226, 0.3538, 0.8142], ["Sc", 0.8054, 0.0945, 0.7295], ["O", 0.9335, 0.9637, 0.4895], ["O", 0.2901, 0.4795, 0.955], ["O", 0.0923, 0.0801, 0.8446], ["O", 0.0023, 0.7845, 0.5538], ["O", 0.5293, 0.7068, 0.9541], ["Sc", 0.6663, 0.9611, 0.8759], ["Sc", 0.1708, 0.941, 0.8824], ["Sc", 0.6691, 0.3387, 0.8797], ["O", 0.9602, 0.1735, 0.7045], ["O", 0.028, 0.5588, 0.867], ["O", 0.6101, 0.9728, 0.8105], ["Sc", 0.6504, 0.6325, 0.904], ["O", 0.807, 0.9946, 0.6695], ["Ti", 0.9448, 0.4205, 0.8496], ["O", 0.6377, 0.186, 0.7349], ["O", 0.3093, 0.2516, 0.8783], ["O", 0.2404, 0.492, 0.6631], ["O", 0.8422, 0.9265, 0.7558], ["Sc", 0.4334, 0.8619, 0.8164], ["O", 0.5924, 0.4202, 0.672], ["O", 0.124, 0.6265, 0.4651], ["O", 0.7313, 0.5506, 0.954], ["O", 0.2856, 0.244, 0.5025], ["O", 0.2814, 0.0038, 0.9391], ["O", 0.6676, 0.1825, 0.6415], ["Ti", 0.5796, 0.259, 0.6829], ["O", 0.2242, 0.6045, 0.5513], ["Sc", 0.6455, 0.5956, 0.6889], ["O", 0.437, 0.1026, 0.5959], ["Sc", 0.107, 0.9304, 0.5941], ["O", 0.8329, 0.5401, 0.6865], ["Sc", 0.997, 0.287, 0.7642], ["O", 0.4287, 0.4734, 0.4957], ["O", 0.1007, 0.9738, 0.7532], ["Sc", 0.0355, 0.5949, 0.5465], ["Ti", 0.8571, 0.5901, 0.6275], ["O", 0.7769, 0.7875, 0.8822], ["O", 0.5478, 0.4714, 0.8928], ["O", 0.221, 0.7821, 0.6178], ["O", 0.5694, 0.5581, 0.7591], ["Sc", 0.2869, 0.4202, 0.5334], ["Sc", 0.4231, 0.1194, 0.9029], ["O", 0.8866, 0.4371, 0.7881], ["Sc", 0.6246, 0.766, 0.5868], ["O", 0.8025, 0.2687, 0.5014], ["Sc", 0.5728, 0.1694, 0.8017], ["O", 0.2597, 0.7755, 0.8838], ["O", 0.7769, 0.9641, 0.9494], ["Ti", 0.8755, 0.8897, 0.5392], ["O", 0.774, 0.5336, 0.8588], ["O", 0.1972, 0.1095, 0.5927], ["O", 0.5919, 0.1667, 0.8697], ["O", 0.2685, 0.7499, 0.7038], ["Sc", 0.6882, 0.8208, 0.7677], ["O", 0.9518, 0.2819, 0.6059], ["Sc", 0.9249, 0.1188, 0.6344], ["Ti", 0.3061, 0.1533, 0.6363], ["O", 0.7719, 0.7682, 0.507]]}, "structure_after_r2scan": {"lattice_angstrom": [[10.88, 0.0, 0.0], [0.0, 10.88, 0.0], [0.0, 0.0, 30.259]], "sites_fractional": [["Si", 0.0125, 0.0175, 0.446], ["Si", 0.2265, 0.2144, 0.4525], ["Si", 0.0174, 0.5267, 0.4458], ["Si", 0.2362, 0.7209, 0.4442], ["Si", 0.5201, 0.0313, 0.455], ["Si", 0.74, 0.2293, 0.4543], ["Si", 0.5094, 0.5187, 0.4519], ["Si", 0.72, 0.7243, 0.4596], ["Si", 0.1267, 0.3714, 0.4083], ["Si", 0.3765, 0.1247, 0.406], ["Si", 0.1258, 0.8729, 0.4053], ["Si", 0.3778, 0.6178, 0.401], ["Si", 0.6273, 0.3749, 0.4104], ["Si", 0.8725, 0.1279, 0.4038], ["Si", 0.6221, 0.8749, 0.4125], ["Si", 0.867, 0.6325, 0.4071], ["Si", 0.0001, 0.2518, 0.36], ["Si", 0.252, 0.9989, 0.3602], ["Si", 0.9966, 0.7512, 0.3602], ["Si", 0.2487, 0.4933, 0.3592], ["Si", 0.5014, 0.2542, 0.3615], ["Si", 0.7471, 0.9951, 0.3616], ["Si", 0.5022, 0.7543, 0.3609], ["Si", 0.7485, 0.4986, 0.3616], ["Si", 0.125, 0.125, 0.3146], ["Si", 0.375, 0.375, 0.3146], ["Si", 0.125, 0.625, 0.3146], ["Si", 0.375, 0.875, 0.3146], ["Si", 0.625, 0.125, 0.3146], ["Si", 0.875, 0.375, 0.3146], ["Si", 0.625, 0.625, 0.3146], ["Si", 0.875, 0.875, 0.3146], ["Si", 0.0, 0.0, 0.2697], ["Si", 0.25, 0.25, 0.2697], ["Si", 0.0, 0.5, 0.2697], ["Si", 0.25, 0.75, 0.2697], ["Si", 0.5, 0.0, 0.2697], ["Si", 0.75, 0.25, 0.2697], ["Si", 0.5, 0.5, 0.2697], ["Si", 0.75, 0.75, 0.2697], ["Si", 0.125, 0.375, 0.2247], ["Si", 0.375, 0.125, 0.2247], ["Si", 0.125, 0.875, 0.2247], ["Si", 0.375, 0.625, 0.2247], ["Si", 0.625, 0.375, 0.2247], ["Si", 0.875, 0.125, 0.2247], ["Si", 0.625, 0.875, 0.2247], ["Si", 0.875, 0.625, 0.2247], ["Si", 0.0, 0.25, 0.1798], ["Si", 0.25, 0.0, 0.1798], ["Si", 0.0, 0.75, 0.1798], ["Si", 0.25, 0.5, 0.1798], ["Si", 0.5, 0.25, 0.1798], ["Si", 0.75, 0.0, 0.1798], ["Si", 0.5, 0.75, 0.1798], ["Si", 0.75, 0.5, 0.1798], ["Si", 0.125, 0.125, 0.1348], ["Si", 0.375, 0.375, 0.1348], ["Si", 0.125, 0.625, 0.1348], ["Si", 0.375, 0.875, 0.1348], ["Si", 0.625, 0.125, 0.1348], ["Si", 0.875, 0.375, 0.1348], ["Si", 0.625, 0.625, 0.1348], ["Si", 0.875, 0.875, 0.1348], ["Si", 0.0007, 0.0019, 0.0869], ["Si", 0.2504, 0.2483, 0.0877], ["Si", 0.9991, 0.4995, 0.0902], ["Si", 0.2481, 0.7552, 0.0894], ["Si", 0.5007, 0.9991, 0.089], ["Si", 0.7499, 0.2495, 0.0878], ["Si", 0.5015, 0.4966, 0.0896], ["Si", 0.7512, 0.7505, 0.0892], ["Si", 0.1229, 0.3756, 0.0442], ["Si", 0.3773, 0.1223, 0.0412], ["Si", 0.1276, 0.8805, 0.0396], ["Si", 0.3728, 0.6219, 0.0479], ["Si", 0.6243, 0.3771, 0.0413], ["Si", 0.8783, 0.1281, 0.0404], ["Si", 0.6304, 0.877, 0.0432], ["Si", 0.874, 0.6239, 0.0445], ["Si", 0.9829, 0.2781, 0.9959], ["Si", 0.2847, 0.9741, 0.9934], ["Si", 0.0179, 0.728, 0.0007], ["Si", 0.2254, 0.5262, 0.003], ["Si", 0.5201, 0.2293, 0.9971], ["Si", 0.7303, 0.0237, 0.9966], ["Si", 0.4891, 0.7544, 0.0049], ["Si", 0.7713, 0.4837, 0.9975], ["O", 0.0674, 0.6737, 0.793], ["O", 0.0339, 0.7321, 0.7093], ["O", 0.8548, 0.0354, 0.8671], ["O", 0.2965, 0.0463, 0.6822], ["O", 0.3084, 0.7336, 0.7947], ["O", 0.8134, 0.6781, 0.786], ["Ti", 0.3104, 0.7502, 0.5459], ["O", 0.8737, 0.3784, 0.9862], ["O", 0.0376, 0.2395, 0.9483], ["O", 0.1233, 0.6281, 0.9871], ["Sc", 0.9632, 0.5847, 0.7455], ["O", 0.5565, 0.8801, 0.6305], ["O", 0.0789, 0.4436, 0.734], ["O", 0.6322, 0.1282, 0.4661], ["Sc", 0.9823, 0.1714, 0.8912], ["Ti", 0.14, 0.0816, 0.7085], ["Sc", 0.4075, 0.7868, 0.6453], ["O", 0.1779, 0.2475, 0.6654], ["Sc", 0.6108, 0.0346, 0.606], ["O", 0.3251, 0.3667, 0.5943], ["O", 0.5234, 0.9642, 0.9121], ["O", 0.6291, 0.1305, 0.9836], ["Sc", 0.157, 0.659, 0.6622], ["O", 0.7119, 0.6501, 0.6172], ["O", 0.462, 0.2617, 0.9474], ["Sc", 0.9183, 0.3555, 0.5423], ["O", 0.3634, 0.4681, 0.7567], ["Sc", 0.3668, 0.4073, 0.909], ["O", 0.3398, 0.0001, 0.8461], ["O", 0.9574, 0.4917, 0.4933], ["O", 0.8769, 0.5192, 0.5713], ["O", 0.5174, 0.8037, 0.7577], ["Sc", 0.1268, 0.3799, 0.6159], ["O", 0.7494, 0.7729, 0.7], ["O", 0.8863, 0.1558, 0.7861], ["O", 0.9291, 0.7692, 0.6339], ["O", 0.6124, 0.6207, 0.4692], ["O", 0.4173, 0.2817, 0.6752], ["O", 0.5194, 0.7513, 0.8642], ["O", 0.048, 0.3139, 0.8364], ["O", 0.0564, 0.5587, 0.6194], ["Sc", 0.7136, 0.5095, 0.794], ["Sc", 0.1993, 0.6398, 0.8446], ["O", 0.4235, 0.2127, 0.788], ["O", 0.9555, 0.7752, 0.9544], ["Sc", 0.2423, 0.3691, 0.7184], ["O", 0.7239, 0.932, 0.5683], ["O", 0.9564, 0.0048, 0.5796], ["Sc", 0.1674, 0.7924, 0.7541], ["Sc", 0.9033, 0.696, 0.8453], ["O", 0.3064, 0.4969, 0.8519], ["O", 0.8471, 0.3108, 0.8855], ["O", 0.0321, 0.0019, 0.9252], ["O", 0.008, 0.8478, 0.8581], ["Sc", 0.4174, 0.8167, 0.9167], ["Ti", 0.9077, 0.8957, 0.9161], ["O", 0.3794, 0.8529, 0.9872], ["O", 0.1801, 0.2165, 0.7566], ["O", 0.4546, 0.0045, 0.5023], ["O", 0.4559, 0.7297, 0.5754], ["Ti", 0.8922, 0.852, 0.6841], ["Sc", 0.4193, 0.3908, 0.8132], ["Sc", 0.4219, 0.6481, 0.7411], ["Sc", 0.2611, 0.1507, 0.817], ["Sc", 0.9569, 0.9985, 0.8107], ["Sc", 0.4213, 0.4531, 0.6426], ["O", 0.2434, 0.91, 0.5482], ["O", 0.3223, 0.76, 0.4861], ["Sc", 0.326, 0.0761, 0.5409], ["O", 0.1185, 0.1127, 0.4655], ["O", 0.0673, 0.9806, 0.6638], ["O", 0.4766, 0.6293, 0.6691], ["O", 0.1066, 0.4011, 0.5493], ["O", 0.6124, 0.3593, 0.815], ["Sc", 0.8195, 0.0985, 0.7274], ["O", 0.9322, 0.9625, 0.4874], ["O", 0.2872, 0.478, 0.9582], ["O", 0.1012, 0.0799, 0.8449], ["O", 0.0058, 0.7811, 0.5507], ["O", 0.5291, 0.7068, 0.9548], ["Sc", 0.6771, 0.9725, 0.8764], ["Sc", 0.1698, 0.9407, 0.8852], ["Sc", 0.664, 0.3441, 0.8821], ["O", 0.9776, 0.1744, 0.7055], ["O", 0.0194, 0.5621, 0.8681], ["O", 0.6211, 0.9694, 0.8107], ["Sc", 0.6412, 0.632, 0.9034], ["O", 0.8275, 0.0025, 0.6671], ["Ti", 0.9337, 0.4248, 0.8519], ["O", 0.6586, 0.1977, 0.7356], ["O", 0.3368, 0.2563, 0.8665], ["O", 0.2536, 0.4931, 0.6662], ["O", 0.8567, 0.9283, 0.7536], ["Sc", 0.4478, 0.8547, 0.8164], ["O", 0.6068, 0.4222, 0.6655], ["O", 0.1255, 0.627, 0.4641], ["O", 0.7223, 0.5339, 0.9505], ["O", 0.2848, 0.239, 0.5025], ["O", 0.2835, 0.009, 0.9392], ["O", 0.6596, 0.1769, 0.6439], ["Ti", 0.5876, 0.2664, 0.6843], ["O", 0.2337, 0.602, 0.5482], ["Sc", 0.664, 0.5998, 0.6824], ["O", 0.4375, 0.1058, 0.5954], ["Sc", 0.1134, 0.9128, 0.5956], ["O", 0.8511, 0.5446, 0.6822], ["Sc", 0.0064, 0.291, 0.768], ["O", 0.4313, 0.4692, 0.4938], ["O", 0.1242, 0.9748, 0.7568], ["Sc", 0.045, 0.5928, 0.5431], ["Ti", 0.8791, 0.6003, 0.6252], ["O", 0.7753, 0.7932, 0.8825], ["O", 0.5338, 0.4712, 0.8908], ["O", 0.2345, 0.7727, 0.6177], ["O", 0.6073, 0.5797, 0.747], ["Sc", 0.2917, 0.4164, 0.5316], ["Sc", 0.4302, 0.1174, 0.9021], ["O", 0.8856, 0.437, 0.7885], ["Sc", 0.6389, 0.7678, 0.5747], ["O", 0.8074, 0.2699, 0.4998], ["Sc", 0.5926, 0.1656, 0.8001], ["O", 0.2541, 0.7744, 0.8872], ["O", 0.7758, 0.9723, 0.948], ["Ti", 0.8834, 0.8945, 0.5388], ["O", 0.7648, 0.5354, 0.8578], ["O", 0.1987, 0.101, 0.5963], ["O", 0.6014, 0.1661, 0.8699], ["O", 0.2874, 0.7417, 0.7045], ["Sc", 0.7016, 0.814, 0.7627], ["O", 0.9645, 0.2812, 0.6047], ["Sc", 0.9564, 0.119, 0.6341], ["Ti", 0.3108, 0.1557, 0.6371], ["O", 0.7597, 0.7669, 0.5105]]}, "definitions": "The barrier for holes is the channel's valence edge less the insulator's, and that for electrons is the insulator's conduction edge less the channel's. By our own rule, the glass's valence edge passes over one filled level for every 20 anions, which in oxides usually puts it 0.2 to 0.7 eV under the highest, and with nitrogen can put it further. Its conduction edge passes over up to as many empty levels that are spread over fewer than ten atoms.", "run_times": ["r²SCAN and HSE06 on the channel's crystal in our DFT code (8 atoms): 26 s on 16 vCPUs (Intel Xeon).", "melt, quench and vibrations of the glass with PET-MAD, 6 runs (104 atoms): 1,713 to 5,032 s each on 4 vCPUs (AMD EPYC).", "r²SCAN relaxation of the glass in our DFT code, 6 runs (104 atoms): 136 to 363 s each on 16 vCPUs (AMD EPYC).", "levels of the glass in our DFT code, once with HSE06 and twice with dielectric-dependent PBE0, 6 runs (104 atoms): 237 to 515 s each on 16 vCPUs (AMD EPYC, Intel Xeon).", "melt and quench of the insulator on the channel with PET-MAD, 10 runs (221 atoms): 498 to 1,504 s each on 16 vCPUs (AMD EPYC, Intel Xeon).", "r²SCAN relaxation of the stack in our DFT code, 10 runs (221 atoms): 108 to 782 s each on 16 vCPUs (AMD EPYC, Intel Xeon)."]}